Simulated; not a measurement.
{"formula": "Fe2Pd8As", "space_group": "C2/m", "property": "plasma frequency and Fermi velocity", "method": {"name": "r²SCAN", "program": "The DFT code and BoltzTraP2 26.3.1", "known_error": "In our tests on 28 metals, its plasma frequencies missed the measured ones by 13% in the median and were mostly too high, most of all in the magnets Fe and FeSn, at 1.7 and 2.6 times the measured."}, "notes": ["BoltzTraP2 interpolated the bands from 7352 irreducible k-points. The sums over the Fermi surface are at 300 K, without spin–orbit coupling. The plasma frequency is Drude's, unscreened. All electrons are taken to have one mean free path λ, which isn't calculated. Correlations that make electrons heavier are left out.", "These are the figures of the magnetic order that is given, and can change much with that order.", "The remaining notes are on the crystal's structure and ground state.", "r²SCAN puts the magnetic metals Cr, Fe and Co too low in energy beside many of their compounds, so one that has been made can seem unstable, most of all where that element is among its competing phases.", "r²SCAN can give a metal moments that are too large, or that the real one lacks, and can choose the wrong order."], "values": {"plasma_frequency_eV": 3.61, "rms_fermi_velocity_1e5_m_per_s": 3.74, "resistivity_times_mean_free_path_1e-16_ohm_m2": 16.9, "lowest_plasma_frequency_eV": 3.45, "highest_plasma_frequency_eV": 3.88, "resistivity_times_mean_free_path_along_best_axis_1e-16_ohm_m2": 15.3, "resistivity_times_mean_free_path_along_worst_axis_1e-16_ohm_m2": 19.5, "spin_polarisation_of_current_percent": 47}, "structure": {"cell": {"a": 13.809, "b": 4.082, "c": 5.888, "beta": 102.85}, "sites": [["Fe", "4i", 0.2836, 0, 0.3419], ["Pd", "4i", 0.097, 0, 0.4583], ["Pd", "4i", 0.1717, 0, 0.9278], ["Pd", "4i", 0.337, 0, 0.7718], ["Pd", "4i", 0.462, 0, 0.2459], ["As", "2a", 0, 0, 0]], "relaxed_in": "r²SCAN", "starting_structure": "a calculated one from the Alexandria database"}, "ground_state": {"method": "r²SCAN", "program": "dft", "energy_above_hull_meV_per_atom": 64, "magnetic_order": "ferromagnetic"}, "notes_on_the_results": {"notes": ["The plasma frequency is 3.88 eV at 21° from c, 3.48 along b and 3.45 at 9° from [101], with a root mean square of 3.61.", "The resistivity times λ is 15.3 × 10⁻¹⁶ Ω m² along b, 16.4 at 10° from c and 19.5 at 10° from the normal to the bc plane, with a harmonic mean of 16.9.", "The mean plasma frequency is 3.09 eV for the majority spin and 1.86 eV for the minority spin, which add in squares. In these sums the two spins have 0.17 and 0.35 states per eV and atom, with root-mean-square velocities of 5.60 and 2.36 × 10⁵ m/s. With one relaxation time, the current's spin polarisation is 47%, in favour of the majority spin."]}, "run_times": {"this_property": ["r²SCAN single point with band energies, 37 runs (11 atoms, 640 k-points, spin-polarised): from 31 s (bands at 367 k-points) to 69 s (bands at 320 k-points) on 16 vCPUs, summing to 29 min.", "BoltzTraP2, band interpolation and Boltzmann transport, 4 runs (11 atoms, 12 bands): from 8 s (128 irreducible k-points) to 56 s (2,770 irreducible k-points) on 4 vCPUs, summing to 94 s.", "BoltzTraP2, band interpolation and Boltzmann transport (11 atoms, 12 bands, 7,352 irreducible k-points): 2.2 min on 32 vCPUs (AMD EPYC).", "Together these used 9.0 vCPU-hours."]}}